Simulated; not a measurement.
{"step": "Ta(CO)3* → Ta(CO)2* + CO*", "face": "ε-TaN(10-11)", "about": "Part of a network of reactions for the thermal atomic layer deposition of TaN on itself. The slab was cut from the crystal at rev-vdW-DF2's lattice (a = 5.210, c = 2.913 Å), and is 9.2 Å thick, with its lowest 58% of atoms held and N outermost. In rev-vdW-DF2 it had the lowest surface energy of 12 endings with the film's own formula, of 4 low-index faces that aren't polar, each in its smallest cell. In rev-vdW-DF2's tests of this slab with Cl, CO and an adatom, a finer k-mesh than the energies' moved an energy of adsorption by up to 0.02 eV (0.7%), a wider cell (where the site was the same) by 0.006 eV (0.3%), and more held layers by 0.03 eV (1.1%), where the percentages are of those energies' mean size. Vibrations are taken on a rigid slab, so by the reduced mass the stretch of a bond to one of its N, other than H's, can be a quarter or more too low. The film is taken to be this form of the crystal, though it may grow in another, or be amorphous.", "method": "Plane-wave PAW DFT in our DFT code. rev-vdW-DF2 made the structures and vibrations, from starts that learned potentials proposed, and r²SCAN+rVV10, optB88-vdW and RPBE are single points on those structures. optB88-vdW is close kin to rev-vdW-DF2, so their agreement shows little, and RPBE has no dispersion, so it binds large fragments too weakly. A star marks what is adsorbed. Each fragment is alone in its cell on a clean face, where a film that grows is crowded and rough. Energies are electronic, with no zero-point energy unless they say so. The slab is Ta48N48, with its lowest 56 atoms held, in a cell of 1.12 nm² by 25 Å, with a dipole correction. Its k-mesh is 2×2 shifted for structures and 3×3 shifted for energies, which are extrapolated from a Gaussian smearing of 0.2 eV. Each energy had a search for lower electronic states. rev-vdW-DF2's also tested for a magnet, and the other methods have spin only where it found one. Wavenumbers are with the slab held still, so by the reduced mass the stretch of a bond to one of its atoms is too low, by up to about half where that atom is much the lighter. Reactants and products are each at their lowest found, and apart, from runs that aren't among those timed here. Atoms count as bonded within 1.22 times the sum of their covalent radii plus 0.1 Å, and hollows of different stacking aren't told apart.", "search": "The learned potential PET-MAD began 18 scans and 40 guesses with the bonds half made, and refined the lowest, which it also tried at 24 other places. Another learned potential climbed from 32 copies of the lowest tops. DFT tried 2 of the lowest paths, and a lower one may exist. Moves between sites and conformers are taken to be faster than the step. One calculator jumped between all these structures, which is the likely cause of any warning on its trajectory's energy.", "known_errors": ["Against 15 barriers of small molecules on Ru, Rh, Ir and NiAl, derived from measurements (three are those of functionals that match molecular beams, one of them RPBE), the mean absolute error was 0.41 eV (46% of the mean size) in rev-vdW-DF2, 0.50 (55%) in r²SCAN+rVV10, 0.35 (39%) in optB88-vdW and 0.16 (18%) in RPBE. On average rev-vdW-DF2 put the 7 from the gas 0.56 eV (77%) too low, the 5 splittings on the surface 0.29 eV (31%) too low and the 3 recombinations 0.28 eV (22%) too high. In rev-vdW-DF2, 29 differences between them of over 0.2 eV (0.87 on average) were 58% off, and 86% had the right sign. So rev-vdW-DF2 missed our pass mark (0.2 eV and 25%, with differences under 50% off and 85% right in sign). RPBE met it. Trends between faces are barely tested. No measured case had a halogen, a precursor or a large ligand, or was on Mo or a silicide.", "In all 26 whole reactions that were checked against tabulated enthalpies (of metal halides, carbonyls and RuO₄), all four methods put the way from the gaseous precursor to the film too far uphill, by a mean 1.6 to 1.9 eV a molecule (47% to 57% of the mean size). Their spread doesn't show this error, and how it's shared among the steps is unknown.", "A random 162 steps were searched again on PET-MAD alone, about three times as hard and from another seed. In rev-vdW-DF2 its top was over 0.1 eV lower (about 14% of a typical barrier) in 24, and that much higher in 11. Only 10 of the lower ones were converged saddles that lead to the products, and those were at most 0.5 eV lower.", "As a test of the program alone, VASP made r²SCAN+rVV10 single points on the same structures for 1099 steps of smaller fragments without spin. Its barriers differed from our DFT code's by a mean 0.004 eV (0.6% of their mean size), and by at most 0.03."], "outcome": "The top is a saddle that was converged on DFT's forces, with a negative curvature along its mode. DFT relaxations from its two sides gave the structures before and after it. Those could stop at 0.05 eV/Å, so either may be a shelf and no true minimum.", "top_above_the_reactants_eV": {"rev-vdW-DF2": 0.35, "r²SCAN+rVV10": 0.39, "optB88-vdW": 0.36, "RPBE": 0.44, "range": "0.09 eV, 23% of their mean size (0.04 eV without RPBE)"}, "reaction_energy_eV": {"rev-vdW-DF2": -0.09, "r²SCAN+rVV10": -0.18, "optB88-vdW": -0.05, "RPBE": 0.33, "range": "0.51 eV, 314% of their mean size (0.13 eV without RPBE)", "signs": "differ, but only by RPBE's"}, "rates": {"about": "By transition-state theory, at kT/h over the highest in free energy of the top and the two sides, with no tunnelling, diffusion or count of equivalent paths. Where two fragments meet, a constant is per site, and is to be multiplied by both coverages. The adsorbate's atoms vibrate harmonically on a rigid slab, with imaginary modes and those under 50 cm⁻¹ raised to that, which understates the entropy of what is loosely bound.", "°C": [200, 300, 400], "forward": {"rev-vdW-DF2_zero_point_change_to_the_top_eV": -0.03, "rev-vdW-DF2_prefactor_over_the_top_at_300_°C_per_s": "1.6e+12", "log10_rate_constant_per_s": {"rev-vdW-DF2": [8.7, 9.3, 9.8], "r²SCAN+rVV10": [8.3, 9.0, 9.5], "optB88-vdW": [8.7, 9.3, 9.7], "RPBE": [7.7, 8.5, 9.1], "range": [1.0, 0.8, 0.7], "range_without_RPBE": [0.4, 0.3, 0.3]}}, "backward": {"rev-vdW-DF2_zero_point_change_to_the_top_eV": -0.01, "rev-vdW-DF2_prefactor_over_the_top_at_300_°C_per_s": "3.5e+13", "log10_rate_constant_per_s": {"rev-vdW-DF2": [8.9, 9.7, 10.3], "r²SCAN+rVV10": [7.4, 8.6, 9.3], "optB88-vdW": [9.2, 10.0, 10.6], "RPBE": [12.3, 12.6, 12.8], "range": [4.9, 4.0, 3.5], "range_without_RPBE": [1.8, 1.4, 1.3]}}}, "in_rev-vdW-DF2": {"apart": {"Ta(CO)3*": "Ta to 2 N and 4 Ta; C to 2 Ta (×2); O to 1 Ta; O to 2 Ta", "Ta(CO)2*": "Ta to 2 N and 4 Ta; C to 2 Ta (×2); O to 2 Ta; O to 1 Ta", "CO*": "C to 3 Ta; O to 2 Ta"}, "along_the_path": {"before": {"eV_against_the_top_on_the_structures_mesh": -0.3, "parting_Ta1–C2_Å": 2.34, "bonded": "Ta to 2 N and 4 Ta; C to 1 Ta; C to 2 Ta (×2); O to 1 Ta; O to 2 Ta"}, "top": {"eV_against_the_top_on_the_structures_mesh": 0.0, "parting_Ta1–C2_Å": 2.97, "bonded": "Ta to 2 N and 4 Ta; C to 1 Ta; C to 2 Ta (×2); O to 1 Ta; O to 2 Ta"}, "after": {"eV_against_the_top_on_the_structures_mesh": -0.37, "parting_Ta1–C2_Å": 4.15, "bonded": "Ta to 2 N and 4 Ta; C to 3 Ta; C to 2 Ta (×2); O to 1 Ta; O to 2 Ta"}}, "at_the_top": {"bonds_to_the_slab_Å": {"Ta1–N(s)": [2.01, 2.04], "Ta1–Ta(s)": [2.8, 2.93, 3.05, 3.28], "C2–Ta(s)": [2.1], "C4–Ta(s)": [2.33, 2.34], "O5–Ta(s)": [2.09], "C6–Ta(s)": [2.2, 2.56], "O7–Ta(s)": [2.17, 2.29]}, "own_bonds_Å": {"C2–O3": 1.18, "Ta1–C4": 2.23, "C4–O5": 1.29, "Ta1–C6": 2.04, "C6–O7": 1.34}, "bader_charge_e": -1.57, "bader_charges_e": {"Ta1": 1.85, "C2": 0.43, "O3": -1.12, "C4": -0.12, "O5": -1.11, "C6": -0.36, "O7": -1.15}, "work_function_eV": {"clean": 4.28, "with_it": 4.62}, "d_band_centre_of_the_bonded_atoms_when_clean_eV": 0.94, "largest_move_of_a_slab_atom_Å": 0.21, "wavenumbers_cm-1": "69i 68 124 143 159 189 240 278 295 315 335 360 374 401 435 465 490 621 1148 1256 1782", "structure_Å": "Ta1 0.00 0.00 0.96; C2 1.24 2.68 1.21; O3 1.58 2.57 2.34; C4 -1.88 1.19 0.87; O5 -2.77 1.96 1.42; C6 1.67 -1.18 0.94; O7 2.95 -1.49 0.72; Ta(s) -1.69 0.26 -1.26; Ta(s) 0.34 -2.43 -0.85; Ta(s) 0.38 2.81 -0.70; N(s) 0.37 0.74 -0.91; Ta(s) 2.51 0.22 -0.53; N(s) -1.16 -1.41 0.11; Ta(s) -2.82 2.84 -0.48; Ta(s) 3.75 -2.45 -1.20"}}, "run_times": ["a search for a fragment's poses with the learned potential PET-MAD (103 atoms): 893 s on 16 vCPUs (Intel Xeon).", "a search for a step's saddles with the learned potential PET-MAD (103 atoms): 1,418 s on 16 vCPUs (AMD EPYC).", "rev-vdW-DF2 search for a saddle and its ends in our DFT code, with the learned potential PET-MAD choosing the steps, 2 runs (103 atoms): 1,124 to 1,663 s each on 16 vCPUs (AMD EPYC, Intel Xeon).", "rev-vdW-DF2 relaxation of a slab in our DFT code (96 atoms): 72 s on 16 vCPUs (AMD EPYC).", "rev-vdW-DF2 single point on a slab in our DFT code, with a search for lower electronic states, 3 runs (96 to 103 atoms): 51 to 1,028 s each on 16 vCPUs (AMD EPYC, Intel Xeon).", "r²SCAN+rVV10 single point on a slab in our DFT code, with a search for lower electronic states, 2 runs (96 to 103 atoms): 210 to 514 s each on 16 vCPUs (AMD EPYC, Intel Xeon).", "optB88-vdW single point on a slab in our DFT code, with a search for lower electronic states, 2 runs (96 to 103 atoms): 78 to 170 s each on 16 vCPUs (AMD EPYC, Intel Xeon).", "RPBE single point on a slab in our DFT code, with a search for lower electronic states, 2 runs (96 to 103 atoms): 153 to 206 s each on 16 vCPUs (AMD EPYC, Intel Xeon).", "searches for saddles and their ends with a learned potential, and not DFT (103 atoms): 35 s on one shared H100.", "rev-vdW-DF2 force constants of an adsorbate by finite differences in our DFT code, 2 runs (103 atoms): 647 to 1,019 s each on 16 vCPUs (AMD EPYC, Intel Xeon)."]}